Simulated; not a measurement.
{"formula": "Y2Cu4SnGe3", "space_group": "P-4m2", "property": "Bader charges", "method": {"name": "r²SCAN, with Bader's analysis of the density", "program": "our DFT code", "known_error": "In our tests on over 100 crystals, our DFT code's and VASP's mean charges of an element differed by 0.01 e in the median, and by about 0.3 e at most, in perchlorates, where our DFT code's match a calculation with all the electrons."}, "notes": ["Sites are numbered by element in the order of the structure's list, and are given only where an element's atoms differ by 0.05 e or more.", "A Bader charge is not an oxidation state: in a salt it's usually smaller, and in an alloy it also counts how the atoms share the space.", "Our own script averages the atoms' charges, and gives any maximum of the density on a bond between two like atoms of a non-metal or metalloid to those atoms.", "Electrons between the atoms, as in an electride, count as an atom's unless the density has a maximum there.", "The values leave out spin–orbit coupling.", "The remaining notes are on the crystal's structure and ground state.", "r²SCAN puts grey tin, the reference for Sn, about 0.1 eV per atom too far below white tin, the metal (against the real difference in Mehl et al., arXiv:2010.07168). So a metal's formation energy can be about 0.1 eV too high for each Sn atom, as our fit to measured intermetallics also finds, with a wide scatter. That changes its energy above the hull only where elemental Sn is a competing phase."], "values": {"mean_charges_e": {"Y": 1.73, "Cu": -0.36, "Sn": -0.01, "Ge": -0.67}, "charges_of_unlike_sites_e": {"Cu1": -0.23, "Cu2": -0.23, "Cu3": -0.49, "Ge1": -0.45, "Ge2": -0.78}, "mean_basin_volumes_Å3": {"Y": 16.1, "Cu": 15.3, "Sn": 21.9, "Ge": 20.3}}, "structure": {"cell": {"a": 4.096, "c": 10.503}, "sites": [["Y", "2g", 0, 0.5, 0.228], ["Cu", "1a", 0, 0, 0], ["Cu", "1b", 0.5, 0.5, 0], ["Cu", "2g", 0, 0.5, 0.6487], ["Sn", "1c", 0.5, 0.5, 0.5], ["Ge", "1d", 0, 0, 0.5], ["Ge", "2g", 0, 0.5, 0.8714]], "relaxed_in": "r²SCAN", "starting_structure": "a calculated one from the Alexandria database"}, "ground_state": {"method": "r²SCAN", "program": "our DFT code", "energy_above_hull_meV_per_atom": 48, "magnetic_order": "none"}, "run_times": {"this_property": ["Our DFT code, r²SCAN single point with Bader charges (10 atoms, 486 k-points): 53 s on 4 vCPUs (AMD EPYC)."]}}